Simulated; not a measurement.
{"material": "amorphous SiO₂/largely crystalline HfO₂ with an oxide layer of 75% Sr and 25% Sn", "family": "dipole layers between amorphous silica and largely crystalline hafnia", "design": {"dopant": "Sr", "codopant": "Sn", "share": 25}, "added_cations_1e14_per_cm2": {"Sn": 1.81, "Sr": 5.44}, "method": "Learned potentials made this structure. NEP89 quenched the two films, and PET-MAD relaxed them, and then, with every mass set to 25 u, melted the middle of the stack at 5000 K, held it at 3200 K for 4.5 ps, cooled it to 1400 K in 9 ps and then to 100 K, and relaxed it. r²SCAN at 500 eV (PAW, Γ point, dipole correction) then relaxed it for up to 12 steps, towards 0.12 eV/Å. Atoms tagged 0 stayed where the potentials put them, and those tagged 2 moved as one body. The undoped stacks' and crystalline oxides' values were calculated beforehand in the DFT code, with the same PAW files. A threshold shift is the vacuum step of a blank, which is the same stack with a layer of HfO₂, less this stack's.", "check_against_measurements": "This method missed its check: for six elements, differences between mean shifts were 0.32 V off, where 0.25 was allowed and predicting no change gives 0.44. That supports a large change's direction, and not its size. The other quantities are unchecked. No measured shift was compared for Sn. Measured with Sr alone, in other stacks: the most negative of five caps of unknown dose (Kirsch et al., Applied Physics Letters, 2008), whose shifts were 0.25 to 0.6 V in size (Sivasubramani et al., VLSI Symposium 2007).", "limits": "There is no silicon channel, gate metal or fixed charge, and the layer was put at the interface by hand. The potentials have no explicit long-range electrostatics. PET-MAD's energies favour large dipoles more than r²SCAN's do, so it probably exaggerates differences between layers. The slab's free faces can set its gap. The melt's height is fixed by an assumed volume for each oxide, which the added thickness mostly repeats.", "note": "This is one small glass. Its step scatters from glass to glass by 0.6 to 1.2 V, depending on the layer, so only the mean of many is a prediction. A state's shares are as the DFT code divides it among the atoms, and another division would give other shares.", "zero_of_the_shifts": "The blank only adds HfO₂ to HfO₂, which should shift nothing, yet its vacuum step lies 0.26 ± 0.05 V from that of the stack with no layer, for an unknown cause. So the zero of these shifts is unsure by about that much, and those from the blank were mostly more negative than the measured ones.", "threshold_shift_of_all_cells_V": {"mean": -0.89, "standard_error": 0.088, "cells": 121, "mean_from_the_stack_with_no_layer": -0.623}, "r2SCAN": {"vacuum_step_hafnia_less_silica_eV": -1.605, "slab_gap_eV": 3.74, "highest_filled_state_shares": {"Si": 0.0, "O": 0.94, "Hf": 0.04, "Sn": 0.0, "Sr": 0.02}, "lowest_empty_state_shares": {"Si": 0.03, "O": 0.61, "Hf": 0.07, "Sn": 0.25, "Sr": 0.03}, "threshold_shift_V": -0.19, "largest_force_left_eV_per_angstrom": 0.147, "dopants": {"Sn": {"effective_coordination_number": 4.78, "oxygen_bond_angstrom": 1.998, "share_of_its_oxygens_on_Si": 0.5, "share_of_its_oxygens_on_Hf": 0.5}, "Sr": {"effective_coordination_number": 5.67, "oxygen_bond_angstrom": 2.542, "share_of_its_oxygens_on_Si": 0.32, "share_of_its_oxygens_on_Hf": 0.68}}, "Si_O_Si_bridges": 43, "oxygens_on_one_Si": 10, "O_O_bonds": 0}, "structure_from_the_learned_potentials": {"cell_angstrom": [10.5, 10.5, 29.0], "elements": "Si O O Si O O Si O O O O O O O O O O O Si Si O Si O O O O Si Si O O Si O O Si Si O Si O Si Si O O O O Si Si O O O O O O O Si Si O O O Si Si Si O O Si O O O Si O O O Si O O O O Hf O O O O Hf O O O O Hf O O O O O O Hf O Hf O O Hf O O O O Hf Hf Hf Hf Hf O Hf Hf Hf Hf O Hf Hf Hf O Hf O O O O Hf O Hf O O O O O O O O O O Hf O O Hf O Hf O O O O Sn O O O O Sr Sr O O Sr Sr Sn O Sr Sr O", "tags": "001001101000110110010000100110111011001001111000011011011100100101110101111211211112112222121222212212221121211121221122111221112212122211222112111111111111111111", "positions_angstrom": [[9.808, 4.388, 5.985], [6.827, 3.411, 7.779], [0.306, 7.496, 11.479], [0.954, 9.727, 6.432], [6.502, 7.398, 5.436], [4.824, 6.696, 9.934], [2.985, 4.494, 9.158], [2.878, 5.903, 8.341], [8.582, 7.611, 9.771], [0.759, 0.532, 5.447], [5.803, 4.938, 5.988], [9.678, 7.114, 7.44], [5.967, 1.947, 13.658], [2.816, 0.792, 13.437], [9.866, 4.404, 7.6], [3.309, 8.538, 9.074], [8.488, 6.448, 12.123], [4.779, 7.23, 7.273], [6.358, 0.833, 6.42], [9.872, 2.764, 11.439], [8.28, 4.0, 5.591], [10.03, 7.358, 5.877], [0.396, 3.266, 5.492], [7.738, 0.859, 7.319], [6.029, 4.434, 10.299], [0.888, 8.255, 5.751], [6.811, 3.658, 6.182], [1.038, 8.842, 11.922], [3.97, 10.081, 11.211], [4.859, 0.7, 7.136], [10.482, 4.322, 9.068], [0.648, 2.819, 14.455], [6.877, 0.172, 11.722], [3.263, 0.778, 7.571], [5.847, 3.341, 9.087], [3.358, 4.722, 10.724], [3.914, 7.117, 8.616], [10.159, 9.804, 7.454], [7.547, 1.15, 10.599], [6.037, 6.415, 6.632], [4.265, 3.652, 8.598], [8.61, 3.841, 14.529], [6.34, 1.937, 9.801], [1.535, 3.858, 8.991], [6.35, 0.402, 13.308], [0.844, 1.93, 6.297], [7.196, 6.24, 7.79], [6.655, 10.052, 5.439], [10.175, 5.834, 5.31], [10.499, 9.655, 12.864], [10.153, 5.62, 9.95], [2.39, 1.992, 6.86], [1.464, 9.647, 10.562], [3.577, 9.977, 12.779], [7.415, 8.677, 5.834], [0.497, 1.696, 11.782], [9.792, 3.128, 9.885], [3.123, 0.737, 9.163], [9.21, 0.554, 7.966], [8.287, 7.394, 8.208], [10.114, 4.123, 14.095], [6.299, 2.237, 5.576], [8.869, 8.301, 5.189], [2.964, 9.838, 9.976], [10.222, 1.77, 7.497], [7.434, 10.36, 14.378], [8.331, 2.209, 11.623], [4.828, 5.43, 10.981], [7.6, 8.695, 7.476], [8.701, 0.531, 9.568], [2.43, 9.941, 7.1], [9.458, 6.76, 10.898], [2.613, 2.611, 16.637], [6.172, 5.339, 20.143], [1.258, 3.177, 18.853], [6.274, 8.996, 23.8], [4.29, 6.839, 16.282], [4.249, 8.041, 17.845], [2.775, 8.999, 23.801], [6.331, 0.148, 20.162], [4.563, 5.605, 18.019], [7.85, 6.608, 19.701], [4.253, 3.196, 18.912], [4.52, 6.594, 21.797], [0.565, 0.336, 15.418], [9.843, 5.668, 20.126], [4.518, 2.596, 23.373], [9.772, 6.558, 23.758], [1.022, 9.318, 21.988], [2.772, 3.744, 23.811], [5.792, 3.696, 16.37], [6.269, 1.303, 23.744], [6.026, 7.423, 15.664], [2.772, 10.433, 22.268], [1.014, 1.348, 21.788], [6.274, 10.434, 22.271], [4.518, 1.343, 21.788], [6.725, 2.394, 18.938], [9.773, 10.438, 22.274], [9.774, 9.001, 23.806], [7.991, 5.071, 18.28], [4.523, 9.316, 21.982], [8.022, 1.347, 21.792], [4.524, 7.85, 23.378], [0.89, 1.396, 19.735], [8.085, 1.063, 19.6], [1.019, 2.596, 23.378], [1.008, 6.725, 16.126], [6.267, 3.744, 23.801], [1.263, 6.859, 19.685], [6.064, 4.143, 18.243], [9.84, 4.173, 18.606], [8.025, 7.85, 23.379], [2.805, 7.983, 20.103], [6.27, 5.184, 22.277], [2.771, 5.185, 22.284], [2.795, 4.264, 17.963], [0.692, 0.518, 17.917], [1.023, 7.852, 23.383], [9.77, 1.305, 23.749], [4.789, 0.435, 17.786], [9.493, 2.586, 19.763], [2.774, 0.615, 19.962], [9.772, 5.188, 22.285], [8.025, 6.596, 21.796], [9.88, 9.255, 17.584], [1.016, 8.133, 18.073], [8.359, 0.193, 17.759], [8.023, 4.07, 21.991], [8.026, 9.319, 21.986], [2.696, 5.42, 19.909], [2.772, 6.557, 23.754], [0.877, 5.548, 17.889], [2.768, 1.302, 23.739], [1.021, 4.071, 21.996], [6.275, 6.554, 23.749], [4.483, 6.956, 19.653], [9.908, 8.066, 15.972], [4.517, 4.067, 21.986], [8.02, 2.598, 23.378], [9.769, 3.747, 23.81], [4.72, 1.304, 19.476], [9.849, 0.027, 20.153], [1.018, 6.599, 21.8], [2.456, 8.754, 12.799], [5.151, 5.506, 12.524], [0.81, 0.859, 13.519], [8.776, 8.034, 18.65], [6.271, 7.837, 19.611], [5.013, 9.897, 13.516], [2.59, 7.83, 15.686], [8.097, 8.003, 14.122], [7.549, 2.051, 15.769], [0.264, 5.476, 14.721], [10.056, 4.051, 12.428], [4.041, 3.172, 14.648], [7.236, 4.321, 12.612], [0.754, 2.024, 16.45], [9.663, 3.042, 16.947], [6.405, 9.144, 17.537], [2.773, 9.82, 17.247], [2.85, 5.281, 16.151]]}, "structure_after_r2SCAN": {"cell_angstrom": [10.5, 10.5, 29.0], "elements": "Si O O Si O O Si O O O O O O O O O O O Si Si O Si O O O O Si Si O O Si O O Si Si O Si O Si Si O O O O Si Si O O O O O O O Si Si O O O Si Si Si O O Si O O O Si O O O Si O O O O Hf O O O O Hf O O O O Hf O O O O O O Hf O Hf O O Hf O O O O Hf Hf Hf Hf Hf O Hf Hf Hf Hf O Hf Hf Hf O Hf O O O O Hf O Hf O O O O O O O O O O Hf O O Hf O Hf O O O O Sn O O O O Sr Sr O O Sr Sr Sn O Sr Sr O", "tags": "001001101000110110010000100110111011001001111000011011011100100101110101111211211112112222121222212212221121211121221122111221112212122211222112111111111111111111", "positions_angstrom": [[9.808, 4.388, 5.985], [6.827, 3.411, 7.779], [0.378, 7.362, 11.404], [0.954, 9.727, 6.432], [6.502, 7.398, 5.436], [4.795, 6.665, 9.958], [2.982, 4.485, 9.144], [2.878, 5.903, 8.341], [8.616, 7.57, 9.768], [0.759, 0.532, 5.447], [5.803, 4.938, 5.988], [9.678, 7.114, 7.44], [6.052, 1.859, 13.534], [2.777, 0.551, 13.41], [9.866, 4.404, 7.6], [3.364, 8.557, 9.039], [8.572, 6.29, 12.035], [4.779, 7.23, 7.273], [6.358, 0.833, 6.42], [9.87, 2.688, 11.308], [8.28, 4.0, 5.591], [10.03, 7.358, 5.877], [0.396, 3.266, 5.492], [7.738, 0.859, 7.319], [6.025, 4.403, 10.315], [0.888, 8.255, 5.751], [6.811, 3.658, 6.182], [1.132, 8.691, 11.827], [4.013, 10.056, 11.186], [4.859, 0.7, 7.136], [10.512, 4.244, 9.024], [1.084, 2.769, 14.11], [6.942, 0.088, 11.669], [3.263, 0.778, 7.571], [5.846, 3.327, 9.086], [3.34, 4.691, 10.718], [3.914, 7.117, 8.616], [10.159, 9.804, 7.454], [7.537, 1.137, 10.572], [6.037, 6.415, 6.632], [4.265, 3.652, 8.598], [9.008, 3.664, 14.283], [6.311, 1.904, 9.782], [1.564, 3.793, 8.957], [6.398, 0.304, 13.252], [0.844, 1.93, 6.297], [7.196, 6.24, 7.79], [6.655, 10.052, 5.439], [10.175, 5.834, 5.31], [10.586, 9.476, 12.782], [10.217, 5.559, 9.864], [2.39, 1.992, 6.86], [1.509, 9.585, 10.519], [3.626, 9.813, 12.738], [7.415, 8.677, 5.834], [0.371, 1.479, 11.586], [9.766, 3.045, 9.763], [3.126, 0.747, 9.164], [9.21, 0.554, 7.966], [8.287, 7.394, 8.208], [10.479, 4.045, 13.824], [6.299, 2.237, 5.576], [8.869, 8.301, 5.189], [3.006, 9.835, 9.952], [10.222, 1.77, 7.497], [7.499, 10.267, 14.312], [8.301, 2.25, 11.563], [4.817, 5.38, 10.986], [7.6, 8.695, 7.476], [8.693, 0.51, 9.557], [2.43, 9.941, 7.1], [9.522, 6.654, 10.814], [3.002, 2.627, 16.284], [6.682, 5.454, 19.674], [1.77, 3.267, 18.529], [6.797, 9.121, 23.352], [4.8, 6.79, 15.8], [4.91, 8.02, 17.338], [3.299, 9.123, 23.354], [6.855, 0.295, 19.742], [5.012, 5.636, 17.59], [8.36, 6.744, 19.223], [4.798, 3.266, 18.476], [5.043, 6.718, 21.35], [0.211, 0.473, 15.186], [10.354, 5.819, 19.69], [5.042, 2.72, 22.926], [10.295, 6.682, 23.311], [1.545, 9.442, 21.541], [3.295, 3.869, 23.363], [6.238, 3.9, 15.88], [6.793, 1.427, 23.297], [6.55, 7.292, 15.169], [3.296, 10.558, 21.82], [1.538, 1.472, 21.341], [6.797, 10.558, 21.824], [5.041, 1.467, 21.34], [7.282, 2.458, 18.309], [10.296, 10.562, 21.827], [10.297, 9.125, 23.358], [8.506, 5.165, 17.856], [5.046, 9.44, 21.535], [8.546, 1.471, 21.344], [5.047, 7.974, 22.93], [1.398, 1.468, 19.31], [8.597, 1.165, 19.152], [1.543, 2.72, 22.931], [1.477, 6.73, 15.717], [6.79, 3.869, 23.354], [1.782, 6.915, 19.248], [6.579, 4.254, 17.755], [10.342, 4.261, 18.23], [8.548, 7.974, 22.931], [3.334, 8.096, 19.495], [6.794, 5.309, 21.83], [3.294, 5.309, 21.836], [3.287, 4.287, 17.562], [1.246, 0.534, 17.496], [1.546, 7.976, 22.936], [10.293, 1.43, 23.301], [5.316, 0.472, 17.372], [10.007, 2.677, 19.378], [3.301, 0.686, 19.523], [10.295, 5.312, 21.837], [8.549, 6.72, 21.349], [10.352, 9.345, 17.007], [1.383, 8.158, 17.639], [8.847, 0.266, 17.352], [8.546, 4.194, 21.544], [8.549, 9.443, 21.538], [3.216, 5.503, 19.52], [3.296, 6.681, 23.307], [1.41, 5.59, 17.493], [3.291, 1.427, 23.292], [1.544, 4.196, 21.549], [6.798, 6.678, 23.301], [5.037, 7.02, 19.186], [10.428, 8.069, 15.461], [5.041, 4.191, 21.538], [8.544, 2.723, 22.931], [10.293, 3.871, 23.363], [5.251, 1.39, 19.028], [10.356, 0.125, 19.723], [1.541, 6.723, 21.353], [2.565, 8.536, 12.644], [5.092, 5.366, 12.55], [0.8, 0.751, 13.321], [9.16, 8.107, 18.01], [6.782, 7.962, 19.196], [5.065, 9.794, 13.47], [3.072, 7.841, 15.357], [8.492, 8.026, 13.793], [7.871, 1.972, 15.573], [0.648, 5.4, 14.411], [10.345, 3.978, 12.173], [4.199, 3.32, 14.225], [7.306, 4.334, 12.738], [1.147, 2.03, 16.086], [10.148, 3.138, 16.614], [6.934, 9.18, 16.956], [3.314, 9.694, 17.219], [3.315, 5.257, 15.709]]}, "run_times": ["melt and quench of 2 cells with the learned potential PET-MAD, 64 runs (162 atoms): 2,131 to 4,715 s each on 4 vCPUs (AMD EPYC, Intel Xeon).", "r²SCAN relaxation, 127 runs (162 atoms): 116 to 2,075 s each on 16 vCPUs (AMD EPYC, Intel Xeon).", "HSE06 single point, 3 runs (162 atoms): 518 to 958 s each on 16 vCPUs (AMD EPYC)."]}